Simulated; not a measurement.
{"formula": "Sc8P3Te4Se", "space_group": "R-3m", "property": "orbital make-up of the electronic states", "method": {"name": "r²SCAN, with Löwdin's projections of the states", "program": "our DFT code", "known_error": "In our tests on 61 crystals, our DFT code and VASP agreed within 0.05 eV on a centre and 1 point on a share nine times in ten, but another choice of orbitals often changes a share by 10 to 60% of itself, and typically moves a centre by 0.1 eV, or by 0.3 for an early metal's d and 0.7 for a metal's p."}, "notes": ["Our DFT code projects the states on free atoms' orbitals, made orthogonal by Löwdin's method, and our own script averages over energy, so counts and shares are approximate.", "A shell's centre is the mean energy of the middle 80% of its filled states, over all its element's atoms, and its marks are the means around their 10% and 90% points. Its count includes its share of the bonds, so a formally empty shell has one too.", "Energies are from the Fermi level, and states are counted down to −17 eV. A shell may have gaps between its marks, so its centre is a mean and needn't be a level. Weight in a distant band can pull a mark far out, and the centre too.", "Densities of states are of both spins, and are converged to about 5%, except beside narrow peaks and in dips. Those at the Fermi level are averaged over about 0.1 eV, so beside a steep edge they take in its tail.", "The rest of the states lies in shells that aren't named, such as most elements' outer s, or in no orbital, as between the atoms. Most metals' empty p shells aren't projected on, so their neighbours' counts and shares take in part of that weight.", "The d shell of Sc is wide enough to take in part of the neighbours' states, so its weight in the filled states and at the Fermi level can be too high.", "These states are calculated without spin–orbit coupling, which would split Se 4p and Te 5p."], "values": {"filled_shells": {"Sc 3d": {"electrons_per_atom": 1.9, "centre_eV": -2.93, "lower_mark_eV": null, "upper_mark_eV": -0.3}, "P 3p": {"electrons_per_atom": 4.1, "centre_eV": -3.62, "lower_mark_eV": -5.3, "upper_mark_eV": -2.7}, "Te 5s": {"electrons_per_atom": 1.7, "centre_eV": -12.29, "lower_mark_eV": -13.0, "upper_mark_eV": -11.2}, "Te 5p": {"electrons_per_atom": 4.7, "centre_eV": -3.88, "lower_mark_eV": -5.5, "upper_mark_eV": -2.3}, "Se 4p": {"electrons_per_atom": 4.7, "centre_eV": -5.07, "lower_mark_eV": -5.9, "upper_mark_eV": -3.6}}, "states_at_the_fermi_level_per_eV_per_atom": 0.42, "mean_states_per_eV_per_atom_in_ranges_from_the_fermi_level": {"−1.5 to 0 eV": 0.22, "−0.3 to 0 eV": 0.44, "0 to 0.3 eV": 0.49, "0 to 1.5 eV": 0.84}, "shares_at_the_fermi_level_percent": {"Sc 3d": 86, "Te 5p": 4, "P 3p": 2, "Se 4p": 1, "the rest": 7}, "states_at_the_fermi_level_per_eV_per_atom_of_its_element": {"Sc 3d": 0.72, "P 3p": 0.039, "Te 5s": 0.004, "Te 5p": 0.075, "Se 4p": 0.042}}, "structure": {"cell": {"a": 7.846, "c": 19.949}, "sites": [["Sc", "6c", 0, 0, 0.2351], ["Sc", "18h", 0.1598, 0.8402, 0.0975], ["P", "9d", 0.5, 0, 0.5], ["Te", "3a", 0, 0, 0], ["Te", "9e", 0.5, 0, 0], ["Se", "3b", 0, 0, 0.5]], "relaxed_in": "r²SCAN", "starting_structure": "a calculated one from the Alexandria database"}, "ground_state": {"method": "r²SCAN", "program": "our DFT code", "energy_above_hull_meV_per_atom": 27, "magnetic_order": "none"}, "notes_on_the_results": {"notes": ["Part of Sc 3d lies far down, among the s bands, which pull its lower mark down to −7.7 eV, so that isn't given as a value.", "Within 1.5 eV of the Fermi level the density of states, per eV and atom and averaged over about 0.1 eV, is highest (1.81) at the upper end of that range. Within 1.5 eV of the Fermi level it is lowest (0.048) at −1.25 eV."]}, "run_times": {"this_property": ["Our DFT code, r²SCAN single point with density of states (16 atoms, 6×6×6 k-mesh, 10×10×10 k-mesh for the density of states): 22 s on 16 vCPUs (AMD EPYC)."]}}